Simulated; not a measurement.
{"formula": "K5CuP2", "space_group": "R-3m", "property": "refractive index and optical absorption", "method": {"name": "r²SCAN+rVV10 by independent particles, moved to HSE06's gap, without excitons, local fields, phonons or spin–orbit coupling", "program": "dft", "known_error": "In our tests on 54 crystals with direct gaps over 1.2 eV, it missed the refractive index measured below the gap by 3% on average, while Abbe numbers were about a quarter too high, and absorption near the edge was often only half the measured."}, "notes": ["The onsets share the error of HSE06's gap. In our tests on 80 compounds of Cu or Ag, HSE06 missed the measured gap by 0.35 eV on average, and was usually too narrow.", "The remaining notes are on the crystal's structure and ground state.", "The gap in r²SCAN+rVV10 is typically 20 to 30% too narrow, by our tests."], "caution": "Some of these results are doubtful; see the notes after them.", "values": {"refractive_index_at_long_wavelengths": 2.35, "electronic_permittivity": 5.52, "refractive_index_at_589_nm": 2.74, "refractive_index_at_589_nm_by_polarisation": {"across c": 2.5, "along c": 3.17}, "birefringence_at_long_wavelengths": 0.358, "birefringence_at_589_nm": 0.665, "abbe_number": null, "onset_of_direct_absorption_at_1_per_μm_eV": 2.42, "onset_above_band_gap_eV": 0.63, "onset_of_direct_absorption_at_10_per_μm_eV": 2.65, "direct_absorption_at_589_nm_per_μm": 0.24, "efficiency_of_an_ideal_solar_cell_0.5_μm_thick_by_direct_absorption_percent": 12.4}, "structure": {"cell": {"a": 5.544, "c": 25.505}, "sites": [["K", "3a", 0, 0, 0], ["K", "6c", 0, 0, 0.136], ["K", "6c", 0, 0, 0.2832], ["Cu", "3b", 0, 0, 0.5], ["P", "6c", 0, 0, 0.4134]], "relaxed_in": "r²SCAN+rVV10", "starting_structure": "a calculated one from the Alexandria database"}, "ground_state": {"method": "r²SCAN+rVV10", "program": "dft", "energy_above_hull_meV_per_atom": 0, "magnetic_order": "none"}, "notes_on_the_results": {"notes": ["Every transition is moved up by 0.33 eV, which makes the least direct gap 1.94 eV, as in HSE06. The band gap in HSE06 is 1.79 eV, and without phonons nothing is absorbed between the two.", "The transition across r²SCAN+rVV10's least direct gap, at Γ, is forbidden or nearly so: its Kane energy 2|p|²/m is under 0.01 eV. The first transition at that point whose mean Kane energy is 1 eV or more lies 0.78 eV higher.", "Direct absorption that is under 1 per μm, but can still matter in a thick piece, begins at the least direct gap of 1.94 eV.", "Some polarisation reaches 1 per μm at 2.34 eV, and at 2.48 eV all of them do, a spread of 0.13 eV. By axis, it is first reached at 2.34 eV across c and 2.48 eV along c.", "Up to 9 eV, the mean ε₂, smoothed by 0.1 eV, has peaks of 7.4 at 3.1 eV and 7.3 at 4.5 eV.", "Light of 589 nm lies above the direct gap, so the index there is the real part of a complex one, which we haven't tested and which can change fast with the wavelength. The mean index rises by 0.6218 from 656 to 486 nm, for an Abbe number of 2.8, which doesn't count, since the crystal absorbs at or near those wavelengths.", "Sunlight (AM1.5G) offers 20.0 mA/cm² above the band gap of 1.79 eV, of which a film 500 nm thick on a mirror, with no reflection at its front, absorbs 9.1 by direct transitions. With only the radiative loss of a perfect absorber with that gap, a film's efficiency would be 12.4%."]}, "run_times": {"this_property": ["HSE06 single point with band energies (8 atoms, 108 k-points, bands at 3 k-points): 25 s on 16 vCPUs (Intel Xeon).", "r²SCAN+rVV10 single point with independent-particle optics (8 atoms, 108 k-points, 78 bands, k·p interpolation between the k-points): 30 s on 4 vCPUs (Intel Xeon).", "r²SCAN+rVV10 single point with independent-particle optics (8 atoms, 108 k-points, 1 k-point for the optics, 16 empty bands): 23 s on 4 vCPUs (Intel Xeon).", "Together these used 10 vCPU-minutes."]}}